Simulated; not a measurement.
{"property": "local vibrational modes of a defect", "host": "germanium", "formula": "Ge", "defect": "an interstitial F paired with an interstitial O", "symbol": "F_i–O_i", "charge": "-1", "space_group_of_the_host": "Fd-3m", "series": ["Local modes of an interstitial O paired with another defect, in germanium", "Local modes of F_i–O_i in germanium, by charge", "Local modes of F_i–O_i(-1) across hosts"], "method": "Every value is calculated by DFT, and not measured, in the plane-wave PAW program VASP 6.6.1, and is in the meta-GGA r²SCAN unless it's under another method's name. The cell has 64 sites, on the measured lattice (at 298 K, doi:10.1107/S0021889875010965), with a shifted 2×2×2 k-mesh, a cutoff of 500 eV and the PAW files F_GW_new, Ge_d and O_GW_new. Its charge has a uniform background, and its forces no correction for that. Each run began with a rough one in PBEsol, from neutral atoms, whose mismatch in charge can set off a BRMIX warning there. The form and spin that it starts from were the lowest at this charge in HSE06, in a search of many sites, shapes and spins in our DFT code, on an earlier build, in which this charge is stable for some Fermi levels. That leaves out states whose carrier spreads into the host's bands. Such a search misses a lower form in about 4% of cases. r²SCAN relaxed that start, and moved each light atom (O#1 and F#2) by ±0.02 Å along three axes. The other force constants began as the perfect supercell's in r²SCAN, with guessed springs for new bonds. Those that a local mode needs were then calculated, by further moves along it, until at least 95% of it lay along calculated moves. That analysis is by our own code. To compare methods, r²SCAN, the screened hybrid HSE06 and the GGAs PBEsol and RPBE were each set to relax the defect in a cell of 64 sites with one k-point, and to move it there along the highest of those modes, up to three (only the highest of a degenerate set), allowing for a small change in their shape. All keep that one lattice. Each method's own would change its values. There is no dispersion term, spin–orbit coupling, temperature or zero-point expansion of the lattice.", "lab_check": "For modes of heavier atoms, r²SCAN passed a check against 45 measured lines in semiconductors, with none in an oxide. It found no mode for one. Its harmonic values of the rest were 2.0% off on average and 9% at worst, and its changes between defects in one host were 8% off, with the right sign in 269 of the 270 that were over 3%. HSE06 was about 2% off, and PBEsol and RPBE 3 to 4% too low. Over both H and heavier atoms, 45 isotope shifts were 4.6% off. Most of the measured lines were read in abstracts, reviews and tables, and no mode in a gap of the host's bands was among them.", "known_error": "No larger cell was tried in this host. In silicon, a cell of this size with this k-mesh mostly gave wavenumbers up to 3% lower than one of 216 sites, and another structure for H beside Pt or Ag. Harder PAW files at 950 eV changed 115 defects' modes by 0.5% on average and 7% at most. Moving every atom changed three defects' by at most 0.2%. A mode near a band's edge can count as local in one cell and not in another, and one can be missed if it's weakly localised, above all in a gap, or if it lies mostly on a displaced neighbour. Under 1,000 cm⁻¹ HSE06's values, which come from its forces, are now and then rough. ", "definitions": "A local mode here lies outside the perfect crystal's phonon bands (over 1% above their top, or in a gap and 2.5% clear of them), and has at least 30% of its kinetic energy on the light atoms and their neighbours. The defect's other atoms may have modes of their own, which are given apart, and only where they were calculated and lie over 2% above the bands. The point group is that of the atoms within about 3 Å of the defect, to 0.05 Å. Modes that it makes degenerate are given as one, at their mean, since the cell's shape and its k-points can split them, and can lower the point group too. Wavenumbers are harmonic unless they're called anharmonic, and are for each element's commonest isotope. Whether a mode shows in infrared absorption or Raman scattering isn't calculated. A light atom's force constants and own wavenumbers are with every other atom held, along its three principal axes, and aren't lines of a spectrum. Its quartiles are those of the wavenumbers among which its kinetic energy along that axis is shared once all atoms move. Inside the host's bands these are rough, since they rest mostly on the perfect crystal's force constants, and are no sharp lines. A small v is a vacancy.", "notes": ["A light atom's bond is 4.5% off that of the search, whose cell had 216 sites, so this cell may be too small for it."], "structure_in_r²SCAN": {"shape": "One O lies between the sites, with 2 Ge at 1.78 Å. One F lies between the sites, with 7 Ge at 2.21 to 2.85 Å and 1 O at 2.66 Å. Those two atoms are 2.66 Å apart. Of the host's other atoms, these have drawn apart: Ge–Ge from 2.45 to 3.23 Å.", "point_group": "Cs", "atoms_Å": {"O#1": "0.000 0.000 0.000", "F#2": "0.903 -2.348 0.873", "Ge#3": "-0.561 -1.583 -0.591", "Ge#4": "1.244 0.393 1.216", "Ge#5": "2.414 -1.375 2.382", "Ge#6": "-0.411 -4.164 2.398", "Ge#7": "2.430 -4.162 -0.444"}, "largest_force_left_eV/Å": 0.008}, "electrons_in_r²SCAN": {"net_spin_μB": 0, "least_gap_within_one_spin_at_the_k_point_eV": 0.86, "energies_of_other_net_spins_above_it_unrelaxed_with_64_sites_and_one_k_point_eV": {"2 μB": 0.91}}, "top_of_the_host's_phonon_bands_in_r²SCAN": "297 cm⁻¹, from the force constants of a perfect cell of 216 sites.", "local_modes": [{"r²SCAN_wavenumber_cm⁻¹": 818, "degeneracy": 1, "lies": "176% above the host's phonon bands", "motion": "O#1 moves to and fro between Ge#3 and Ge#4, lengthening one distance as it shortens the other: an asymmetric stretch.", "shares_of_its_kinetic_energy": {"O#1": 0.91, "Ge#3": 0.05, "Ge#4": 0.04}, "moves_for_a_longest_of_1": {"O#1": "0.55 0.62 0.55", "Ge#3": "-0.03 -0.10 -0.03", "Ge#4": "-0.07 -0.02 -0.07"}, "changes_of_bonds_with_those_moves": {"O#1–Ge#3": 1.02, "O#1–Ge#4": -1.0, "O#1–F#2": 0.19}, "direction_of_O#1's_move": "3° from a ⟨111⟩ direction", "isotopes_in_r²SCAN": [{"change": "¹⁸O in place of ¹⁶O at O#1", "wavenumber_cm⁻¹": 776, "shift_cm⁻¹": -42.4}], "by_method_with_64_sites_and_one_k_point_cm⁻¹": {"r²SCAN": 821, "HSE06": 841, "PBEsol": 774, "RPBE": 758}, "methods'_range_as_%_of_their_mean": 10.5}, {"r²SCAN_wavenumber_cm⁻¹": 478, "degeneracy": 1, "lies": "61% above the host's phonon bands", "shares_of_its_kinetic_energy": {"O#1": 0.69, "Ge#4": 0.15, "Ge#3": 0.14}, "moves_for_a_longest_of_1": {"O#1": "-0.46 0.78 -0.43", "F#2": "0.05 -0.12 0.05", "Ge#3": "-0.05 -0.20 -0.05", "Ge#4": "0.15 0.01 0.15"}, "changes_of_bonds_with_those_moves": {"O#1–Ge#3": 0.61, "O#1–Ge#4": 0.65, "O#1–F#2": 1.12}, "direction_of_O#1's_move": "16° from a ⟨111⟩ direction", "isotopes_in_r²SCAN": [{"change": "¹⁸O in place of ¹⁶O at O#1", "wavenumber_cm⁻¹": 459, "shift_cm⁻¹": -18.6}], "by_method_with_64_sites_and_one_k_point_cm⁻¹": {"r²SCAN": 475, "HSE06": 476, "PBEsol": 453, "RPBE": 444}, "methods'_range_as_%_of_their_mean": 7.0}], "light_atoms_in_r²SCAN": [{"atom": "O#1", "neighbours_Å": {"Ge#3": 1.78, "Ge#4": 1.783}, "angle_between_them_°": 130, "principal_axes": [{"axis": "-0.55 -0.62 -0.55", "force_constant_eV/Å²": 35.8, "own_wavenumber_cm⁻¹": 780, "quartiles_cm⁻¹": [820, 820, 820]}, {"axis": "0.46 -0.78 0.42", "force_constant_eV/Å²": 10.2, "own_wavenumber_cm⁻¹": 416, "quartiles_cm⁻¹": [280, 480, 480]}, {"axis": "-0.70 -0.02 0.72", "force_constant_eV/Å²": 0.87, "own_wavenumber_cm⁻¹": 122, "quartiles_cm⁻¹": [30, 130, 130]}]}, {"atom": "F#2", "neighbours_Å": {"Ge#3": 2.207, "Ge#5": 2.346, "O#1": 2.663, "Ge#6": 2.711, "Ge#7": 2.712}, "principal_axes": [{"axis": "0.68 0.23 0.69", "force_constant_eV/Å²": 3.59, "own_wavenumber_cm⁻¹": 227, "quartiles_cm⁻¹": [200, 230, 240]}, {"axis": "-0.17 0.97 -0.16", "force_constant_eV/Å²": 3.11, "own_wavenumber_cm⁻¹": 211, "quartiles_cm⁻¹": [150, 170, 250]}, {"axis": "0.71 0.01 -0.70", "force_constant_eV/Å²": 2.17, "own_wavenumber_cm⁻¹": 176, "quartiles_cm⁻¹": [170, 180, 180]}]}], "bonds_by_method_with_64_sites_and_one_k_point_Å": {"mean from O#1 to Ge#3 and Ge#4": {"r²SCAN": 1.78, "HSE06": 1.767, "PBEsol": 1.79, "RPBE": 1.803}, "F#2–Ge#3": {"r²SCAN": 2.224, "HSE06": 2.22, "PBEsol": 2.257, "RPBE": 2.337}}, "host_crystal": {"primitive_cell_Å": ["0.0000 2.8289 -2.8289", "-2.8285 -2.8288 0.0000", "0.0000 2.8289 2.8289"], "supercell_matrices": {"64 sites": [[2, 4, 2], [2, 0, 2], [2, 0, -2]]}}, "run_times": ["r²SCAN relaxation, force constants and local modes, in VASP, in the small cell, on a 2×2×2 k-mesh (66 atoms): 5,812 s on 32 vCPUs (AMD EPYC).", "r²SCAN relaxation and displacements, in VASP, in the small cell (66 atoms): 3,465 s on 16 vCPUs (AMD EPYC).", "HSE06 relaxation and displacements, in VASP, in the small cell (66 atoms): 3,719 s on 32 vCPUs (AMD EPYC).", "PBEsol relaxation and displacements, in VASP, in the small cell (66 atoms): 1,256 s on 16 vCPUs (Intel Xeon).", "RPBE relaxation and displacements, in VASP, in the small cell (66 atoms): 1,546 s on 16 vCPUs (AMD EPYC).", "r²SCAN single point at another spin, in VASP, in the small cell (66 atoms): 292 s on 32 vCPUs (AMD EPYC)."]}